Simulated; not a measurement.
{"formula": "La8PSe4S3", "space_group": "R-3m", "property": "Bader charges", "method": {"name": "r²SCAN+rVV10, with Bader's analysis of the density", "program": "our DFT code", "known_error": "In our tests on over 100 crystals, our DFT code's and VASP's mean charges of an element differed by 0.01 e in the median, and by about 0.3 e at most, in perchlorates, where our DFT code's match a calculation with all the electrons."}, "notes": ["A Bader charge is not an oxidation state: in a salt it's usually smaller, and in an alloy it also counts how the atoms share the space.", "Our own script averages the atoms' charges, and gives any maximum of the density on a bond between two like atoms of a non-metal or metalloid to those atoms.", "Electrons between the atoms, as in an electride, count as an atom's unless the density has a maximum there."], "values": {"mean_charges_e": {"La": 1.57, "P": -1.94, "Se": -1.46, "S": -1.6}, "mean_basin_volumes_Å3": {"La": 23.0, "P": 31.1, "Se": 33.0, "S": 28.2}}, "structure": {"cell": {"a": 8.445, "c": 20.969}, "sites": [["La", "6c", 0, 0, 0.2561], ["La", "18h", 0.1657, 0.8343, 0.0772], ["P", "3a", 0, 0, 0], ["Se", "3b", 0, 0, 0.5], ["Se", "9d", 0.5, 0, 0.5], ["S", "9e", 0.5, 0, 0]], "relaxed_in": "r²SCAN+rVV10", "starting_structure": "a calculated one from the Alexandria database"}, "ground_state": {"method": "r²SCAN+rVV10", "program": "our DFT code", "energy_above_hull_meV_per_atom": 0, "magnetic_order": "none"}, "run_times": {"this_property": ["Our DFT code, r²SCAN+rVV10 single point with Bader charges (16 atoms, 8×8×8 k-mesh): 29 s on 16 vCPUs (AMD EPYC)."]}}